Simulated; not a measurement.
{"formula": "Y3Al5O12", "space_group": "Ia-3d", "property": "sound speeds, the Debye temperature, and rough estimates of the thermal conductivity", "method": {"name": "Christoffel's equation for sound, starting from the crystal as relaxed in r²SCAN+D4", "program": "dft", "run_in": "r²SCAN+D4", "by_quantity": ["Debye temperature, longitudinal speed of sound, transverse speed of sound: r²SCAN+D4, from the elastic constants"], "in_general": "The elastic constants, from strained cells in the ground state's own method, give the speeds and the Debye temperature. Cahill's model gives the conductivity of a glass, and Slack's formula a rough one for the crystal, with no scattering calculated and the anharmonicity guessed from Poisson's ratio. In our test on 51 measured crystals, with r²SCAN's elastic constants, Slack's was typically off by a factor of 2.6, either way. The ground state's own program gives the stresses. Our own scripts fit the elastic constants to them, and apply the published formulas."}, "values": {"longitudinal_sound_speed_of_a_polycrystal_in_km/s": 8.65, "shear_sound_speed_of_a_polycrystal_in_km/s": 5.0, "Debye_mean_of_the_sound_speeds_in_km/s": 5.55, "highest_sound_speed_in_any_direction_in_km/s": 8.66, "lowest_sound_speed_in_any_direction_in_km/s": 4.97, "acoustic_impedance_of_a_polycrystal_in_MRayl": 39.6, "Debye_temperature_from_the_elastic_constants_in_K": 749, "least_lattice_thermal_conductivity_at_300_K_by_Cahill's_model_in_W/(m_K)": 1.52, "lattice_thermal_conductivity_at_300_K_by_Slack's_formula_in_W/(m_K)": 7.1}, "structure": {"cell": {"a": 11.983}, "sites": [["Y", "24c", 0.125, 0, 0.25], ["Al", "16a", 0, 0, 0], ["Al", "24d", 0.375, 0, 0.25], ["O", "96h", 0.0307, 0.0506, 0.6489]], "relaxed_in": "r²SCAN+D4", "starting_structure": "a measured one from the Crystallography Open Database"}, "notes_on_the_results": {"notes": ["Sound, from the elastic constants by the DFT code's r²SCAN+D4: in a polycrystal 8.65 km/s lengthwise and 5.00 in shear, from a bulk modulus of 190 GPa, a shear modulus of 115 GPa and a density of 4.58 g/cm³. Its acoustic impedance is 39.6 MRayl.", "The three waves' speeds in km/s are 8.63, 5.02 and 5.02 along a. Over all directions they range from 4.97 to 8.66.", "Debye temperature: 749 K, from a mean speed of 5.55 km/s, which is over the single crystal's directions and weights the slowest waves most.", "Cahill's model gives 1.52 W/(m K) at 300 K for the conductivity that its lattice would have as a glass, which is roughly the least that it could have.", "Slack's formula gives 7.1 W/(m K) at 300 K, for 80 atoms in the primitive cell and a Grüneisen parameter of 1.49, which is only guessed from Poisson's ratio, 0.25. No scattering of phonons was calculated.", "A scan of these strained cells with the program dftd4 found no sharp step in D4."]}, "run_times": {"this_calculation": ["r²SCAN+D4 relaxation in a fixed cell for the elastic constants, 3 runs (80 atoms, 3×3×3 k-mesh): from 35 s (3 steps) to 2.7 min (5 steps) on 16 vCPUs, summing to 4.7 min.", "dftd4, D4 dispersion coefficients under strain (80 atoms): 2 s on 4 vCPUs (AMD EPYC).", "Together these used 76 vCPU-minutes."]}}